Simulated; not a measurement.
{"defect": "a vacancy of Ga", "passivant": "2 H", "place": "5.4 Å into the In₀.₅Ga₀.₅As from interface 1, the upper As-terminated (001) face of In₀.₅Ga₀.₅As under Al₂O₃", "stack": "Al₂O₃ on As-terminated In₀.₅Ga₀.₅As(001)", "series": ["H at one Ga vacancy (at Ga76, a vacancy of Ga) in a stack of Al₂O₃ on As-terminated In₀.₅Ga₀.₅As(001), by the number of passivating atoms"], "model": "The clean cell has 247 atoms and is 11.8 × 11.7 Å in the plane. It repeats 20 Å of In₀.₅Ga₀.₅As and 12 Å of amorphous Al₂O₃, with no vacuum. The cell is a periodic stack of 20 Å of In₀.₅Ga₀.₅As(001), at its own r²SCAN lattice in the plane, and 12 Å of amorphous Al₂O₃, of about 3.2 g/cm³. The alloy is ordered, with In and Ga in alternate planes that are normal to the interface. The channel's two faces have 13 As–Al and 4 As–H bonds, and 4 As–As between their own atoms. The film has just enough oxygen to close every shell. The learned potentials NEP89 and PET-MAD melted the film and cooled it over about 110 ps, with restraints that kept the faces' chosen bonds, the layers and a small dipole, and kept it from crystallising. It was chosen from several such quenches for a clean gap and a weak field in the channel, in r²SCAN. r²SCAN made and undid 12 defects in it, to let it settle, and relaxed its atoms and its period. A real interface has many local structures, and this is only one model. Its faces' As was allowed to bond to the film's metal but not to O, which sets a large dipole. Seven As atoms there are threefold. In HSE06 the film's bands, and probably its defects' levels with them, lie 1.7 eV lower against the channel than on a cation-terminated (001) face, and the barrier for electrons is 1.1 eV in place of 2.8. Measured barriers are nearer the latter.", "method": "Plane-wave PAW DFT in our DFT code, with waves that fade out about a cutoff of 510 eV and end at 561, the one k-point (¼, ¼, ¼) and 0.01 eV of Gaussian smearing. The meta-GGA r²SCAN and the screened hybrid HSE06 each relaxed all the atoms, at a fixed lattice. The learned potential PET-MAD, which knows no charge, relaxed 70 starts of the bare defect and 52 with the passivant, and proposed their forms. Rough neutral single points, and then the relaxed states' orbitals, suggested which charges could be stable with the Fermi level between about -0.3 and 1.1 eV on HSE06's scale below. No charge past ±4 was tried, nor past ±2 in a cell that differs from the clean one only by an O atom or an added H. r²SCAN relaxed the likeliest forms, and any that were built by rule, with the charge +3, +2, +1, 0, −1, −2 or −3 when bare and +3, +2, +1, 0 or −1 with the passivant. In each charge that the bare defect or the passivated one held, it also relaxed any new form among the lowest two that another learned potential found from those forms and 32 or more distortions. For the bare and the passivated defect that search had two rounds, whose starts and forms are counted together, repeats included. The second had more and other distortions, and handed up to twice as many forms to r²SCAN. HSE06 relaxed the lowest of them, and further starts. Each charge's lowest state was then solved again with a free spin and a search for lower electronic states. A charge counts only if it stays at the defect, and its periodic images are removed by this study's own solution of Komsa and Pasquarello's model for layered dielectrics. The single points are only of the charges that HSE06 holds. So small a cell can't show a shallow level. A layer's band edges are calculated apart, in the same functional on a k-mesh, and lined up by the potential at its inner atoms. They are the bulk material's, and lack a thin layer's confinement, though a monolayer's are those of the lone sheet. A crystal's have r²SCAN's shift from spin–orbit coupling, which nothing else has, and a glass's lie in the tails of its bands. No energy has vibrations or temperature.", "known_errors": "Against 10 measured activation energies of H₂'s reaction with dangling bonds and of the H's loss, with zero-point terms, HSE06 was 0.35 eV off on average (16% of their size). That missed our marks, but beat predicting no change between like cases. The others' mean misses were: HISS 0.36 eV (17%), r²SCAN 0.39 eV (18%). At the Si and Ge of a channel, its barriers counted from H₂ in the gas were on average 0.33 eV too low (21%), and its energies to free an H atom 0.48 eV too high (18%). Some of the measured barriers count from H₂ dissolved in the oxide, which could move that first error by 0.1 eV (6%) either way. Those are all in Si, SiGe, SiC or SiO₂, and no other material's, passivant's or step's energy was checked. r²SCAN's anharmonic X–H stretches were on average 2.6% from 12 measured ones, some of them on free surfaces. That failed our check, as it did no better between like cases than predicting no change. Against 10 measured levels of dangling bonds at Si and SiC under SiO₂, HSE06 was 0.58 eV off on average (28% of the gap). That failed our check, as it did no better between like cases than predicting no change. On Si its +1/0 levels were on average 0.31 eV too low (28%), and its 0/−1 levels 0.13 eV too high (12%). On SiC those of a C adatom over a second-layer C, which may not be the measured centre, were 2.01 eV too high (62%). Against 46 measured levels of main-group defects in bulk crystals, placed in the middle of such stacks' channels, HSE06 gave a value for 43, and was 0.13 eV off on average (7% of the gap). That missed our marks, but beat predicting no change between like cases. Against 24 measured levels of transition metals placed likewise, HSE06 was 0.18 eV off on average (13% of the gap). That passed our check. Against 9 measured levels in insulators, which are less surely assigned, HSE06 gave a value for 7, and was 0.54 eV off on average (8% of the insulator's calculated gap), mostly too low. That missed our marks, but beat predicting no change between like cases. Against 36 measured valence offsets at insulators, HSE06 was 0.73 eV off on average (36% of their size), mostly too low. That missed our marks, but beat predicting no change between like cases. HSE06's isotropic hyperfine couplings were a median of 22% from 9 measured ones. That missed our marks, but beat predicting no change between like cases. This stack's HSE06 barrier for holes from In₀.₅Ga₀.₅As into amorphous Al₂O₃, as a mean over its interfaces, is 1.17 eV (44%) over one laboratory's measurement. This stack's HSE06 barrier for electrons from the valence edge of In₀.₅Ga₀.₅As into amorphous Al₂O₃, as a mean over its interfaces, is 1.76 eV (52%) under the median of 2 laboratories' measurements. A 4×4 k-mesh moved r²SCAN's formation energies of seven defects by up to 0.03 eV (about 1%) in a stack on Si that is 12 Å wide, and a Si vacancy's by 0.18 eV (about 5%) in one of 11 Å. The search for forms had one round unless the method says two, and it can miss a lower one, above all in a glass. After one round, a harder search put some charge over 0.1 eV lower in r²SCAN in 18 of 70 random defects, by 0.55 eV on average (19% of those formation energies) and up to 1.3. After two, a third round did so in 8 of 50 others, by 0.47 eV on average (23% of those formation energies) and up to 1.0. A state with fewer than two unpaired electrons had our DFT code's light search for lower electronic states, and its standard one lowered none of 180 such states. In 139 defects, VASP's r²SCAN levels on the same structures differed by 0.02 eV on average (0.8% of the first layer's HSE06 gap). In 73 cases drawn at random, a wider search from another seed found a passivated form over 0.1 eV lower in r²SCAN for 21, by up to 3.44 eV (74% of its binding energy). In 69 cases, VASP's r²SCAN binding energy on the same structures differed by 0.03 eV on average (0.5%).", "notes": ["The lone interstitial: In HSE06's charge +1 it brings the new bond As51–H248.", "Bare: In HSE06's charge +3, +2, +1 and 0 a neighbouring As has moved into the vacant site and left its own, which makes another defect. So a level between such a charge and another joins two different defects.", "Bare: At a level outside the gap of In₀.₅Ga₀.₅As, one of the two charges would in time give its carrier to those bands. It stays at the defect here, since this thin cell's gap is wider or its own atoms hold it.", "Bare: In a separate study of the same states, a cell of twice the area moved HSE06's level −1/−2 by -0.13 eV (25% of the gap). So the levels aren't converged to better than that."], "conventions": "Edges, levels and orbitals count from each functional's own valence edge of In₀.₅Ga₀.₅As, where that layer comes nearest to the bare defect, though a lone interstitial inside that layer counts from the edge at its own place. A built-in field makes that edge vary with depth, which moves any energy that changes the charge. A binding energy is what it takes to remove the passivant, and a reaction energy is negative where passivation gives energy off. An energy at an edge or at mid-gap has the Fermi level there in In₀.₅Ga₀.₅As, and each defect in its lowest held charge. Atoms keep their numbers in the clean stack, added ones follow those, and z runs across the layers. Each near atom is at its periodic image nearest the defect, so a bond may cross the cell's edge. An IAO charge is an atom's charge in our DFT code's intrinsic atomic orbitals.", "band_edges_eV": {"HSE06": {"In₀.₅Ga₀.₅As": {"valence": 0.0, "conduction": 0.52}, "amorphous Al₂O₃": {"valence": -4.06, "conduction": 1.37}}, "HISS": {"In₀.₅Ga₀.₅As": {"valence": 0.0, "conduction": 0.84}, "amorphous Al₂O₃": {"valence": -4.66, "conduction": 1.85}}, "TASK": {"In₀.₅Ga₀.₅As": {"valence": 0.0, "conduction": 0.83}, "amorphous Al₂O₃": {"valence": -3.77, "conduction": 2.35}}, "r²SCAN": {"In₀.₅Ga₀.₅As": {"valence": 0.0, "conduction": 0.19}, "amorphous Al₂O₃": {"valence": -3.41, "conduction": 0.96}}, "G₀W₀ from HSE06, in the bulk crystal, on HSE06's scale, with no like correction to the defect's levels": {"known_error": "G₀W₀'s edges aren't shown to be better than the hybrids'. It has no vertex terms or vibrations, its gap of Si is 1.41 eV, or 26% over the 1.12 measured at room temperature, and a start from r²SCAN made seven crystals' gaps 6 to 15% narrower.", "In₀.₅Ga₀.₅As": {"valence": -0.53, "conduction": 0.14}}}, "binding_energy_eV": {"against 2 free H atoms": {"with both in charge +1": {"HSE06": 4.56, "HISS": 4.74, "r²SCAN": 4.67}, "with both in charge 0": {"HSE06": 5.35, "HISS": 5.66, "r²SCAN": 5.48}, "with both in charge −1": {"HSE06": 5.71, "HISS": 6.04, "r²SCAN": 5.82}, "at the valence edge": {"HSE06": 4.56, "HISS": 4.62, "r²SCAN": 5.07}, "at mid-gap": {"HSE06": 5.02, "HISS": 5.29, "r²SCAN": 5.26}, "at the conduction edge": {"HSE06": 5.54, "HISS": 5.81, "r²SCAN": 5.45}}, "against 2 separate atoms of interstitial H, as found at one place 9.1 Å into the In₀.₅Ga₀.₅As": {"at the valence edge, where HSE06 gives that the charge +1": {"HSE06": 1.25, "r²SCAN": 1.99}, "at mid-gap, where HSE06 gives that the charge +1": {"HSE06": 2.23, "r²SCAN": 2.38}, "at the conduction edge, where HSE06 gives that the charge +1": {"HSE06": 3.27, "r²SCAN": 2.76}}}, "reaction_energy_at_mid-gap_eV": {"exchanging atoms with H₂ molecules": {"HSE06": -0.49, "HISS": -0.77, "r²SCAN": -0.59}}, "effect on the gap of In₀.₅Ga₀.₅As": {"bare, it has the charge +1 across the gap, as a fixed charge or an ionised donor; with the passivant, it has a deep level in the gap": ["HSE06"], "bare, it has a deep level in the gap; with the passivant, it has a deep level in the gap": ["HISS"], "bare, it has a deep level in the gap; with the passivant, it has the charge −1 across the gap, as a fixed charge or an ionised acceptor": ["TASK"], "bare, it has the charge +1 across the gap, as a fixed charge or an ionised donor; with the passivant, it has the charge −1 across the gap, as a fixed charge or an ionised acceptor": ["r²SCAN"]}, "lowest_held_charges_as_the_Fermi_level_rises_through_that_gap": {"bare": {"HSE06": ["+1"], "HISS": ["+3", "+1", "−3"], "TASK": ["+1", "−2", "−3"], "r²SCAN": ["+1"]}, "passivated": {"HSE06": ["+1", "−1"], "HISS": ["+1", "0", "−1"], "TASK": ["−1"], "r²SCAN": ["−1"]}}, "charge_transition_levels_eV": {"bare": {"+3/+2, which are never the lowest together in HSE06": {"HSE06": 0.12, "HISS": 0.3, "TASK": -0.06, "r²SCAN": -0.12}, "+3/+1": {"HSE06": -0.1, "HISS": 0.06, "r²SCAN": -0.31}, "+2/+1, which are never the lowest together in HSE06": {"HSE06": -0.31, "TASK": -0.51, "r²SCAN": -0.5}, "+1/0, which are never the lowest together in HSE06": {"HSE06": 0.84, "HISS": 1.05, "TASK": 0.8, "r²SCAN": 0.57}, "+1/−3": {"HSE06": 0.58, "HISS": 0.76, "TASK": 0.44, "r²SCAN": 0.34}, "−2/−3, which are never the lowest together in HSE06": {"HSE06": 0.52, "HISS": 0.74, "TASK": 0.45, "r²SCAN": 0.35}}, "passivated": {"+1/0, which are never the lowest together in HSE06": {"HSE06": 0.06, "HISS": 0.12, "TASK": -0.24, "r²SCAN": -0.25}, "+1/−1": {"HSE06": 0.03, "HISS": 0.14, "TASK": -0.16, "r²SCAN": -0.2}, "0/−1, which are never the lowest together in HSE06": {"HSE06": 0.0, "HISS": 0.17, "TASK": -0.09, "r²SCAN": -0.15}}}, "agreement_of_the_functionals": {"spread_of_the_binding_energy_at_mid-gap": "0.27 eV, or 5% of HSE06's binding energy", "all_give_the_reaction_with_the_elements_one_sign": true}, "bare_at_mid-gap_in_HSE06": [{"charge": "+1", "net_spin_moment_mu_B": 0, "atoms": [{"atom": "As84", "bonds_angstrom": {"As66": 2.491, "As67": 2.52, "As81": 2.548}, "bond_angles_degrees": [102.9, 107.7, 107.8], "iao_charge": 0.14, "iao_charge_in_the_clean_stack": -0.17}, {"atom": "As67", "bonds_angstrom": {"As84": 2.52, "Ga60": 2.547, "In59": 2.639, "In75": 2.66}, "bond_angles_degrees": [105.8, 108.0, 108.3, 108.7, 110.7, 115.0], "iao_charge": -0.1, "iao_charge_in_the_clean_stack": -0.17}, {"atom": "As66", "bonds_angstrom": {"As84": 2.491, "Ga58": 2.523, "In77": 2.676, "In63": 2.677}, "bond_angles_degrees": [101.3, 105.7, 107.4, 109.4, 113.8, 117.7], "iao_charge": -0.1, "iao_charge_in_the_clean_stack": -0.17}, {"atom": "As81", "bonds_angstrom": {"As84": 2.548, "Ga90": 2.6, "In73": 2.625, "In91": 2.735}, "bond_angles_degrees": [105.9, 106.1, 106.2, 109.1, 110.2, 119.3], "iao_charge": -0.11, "iao_charge_in_the_clean_stack": -0.18}, {"atom": "In79", "bonds_angstrom": {"As71": 2.679, "As68": 2.72, "As87": 2.727, "In95": 3.008}, "bond_angles_degrees": [98.3, 98.9, 100.7, 103.6, 107.9, 140.4], "iao_charge": 0.14, "iao_charge_in_the_clean_stack": 0.25}, {"atom": "Ga92", "bonds_angstrom": {"As83": 2.481, "As100": 2.502, "As97": 2.557, "As99": 2.636}, "bond_angles_degrees": [87.1, 89.4, 100.7, 110.8, 120.5, 143.5], "iao_charge": 0.11, "iao_charge_in_the_clean_stack": 0.08}, {"atom": "In95", "bonds_angstrom": {"As103": 2.691, "As85": 2.74, "As98": 2.802, "In79": 3.008}, "bond_angles_degrees": [83.6, 83.9, 97.6, 107.5, 110.0, 165.3], "iao_charge": 0.14, "iao_charge_in_the_clean_stack": 0.25}, {"atom": "Al184", "bonds_angstrom": {"O215": 1.714, "O187": 1.743, "O172": 1.769, "O221": 1.802}, "bond_angles_degrees": [90.8, 91.9, 96.9, 113.2, 127.3, 129.9], "iao_charge": 1.38, "iao_charge_in_the_clean_stack": 1.35}], "distances_across_the_defect_angstrom": {"As84–As66": 2.49, "As84–As67": 2.52, "As84–As81": 2.55, "As67–As66": 3.92, "As66–As81": 4.07, "As67–As81": 4.1}, "new_bonds_angstrom": {"As66–As84": 2.49, "As67–As84": 2.52, "In79–In95": 3.01, "As81–As84": 2.55, "Ga92–As97": 2.56}, "broken_bonds_angstrom": {"In79–As84": 3.89, "As84–Ga92": 5.44, "As84–In95": 3.42, "Al184–O214": 2.87}, "largest_move_of_a_host_atom_angstrom": {"within 5 Å": 2.3, "beyond": 1.31}, "localised_orbitals": [{"eV": 1.05, "spin": "both", "filling": 0.0, "share_on_the_near_atoms": 0.47, "largest_shares": {"As84": 0.11, "As67": 0.07, "As81": 0.04, "As66": 0.04}}], "included_correction_for_periodic_images_eV": 0.03}], "passivated_in_HSE06": [{"charge": "+1", "net_spin_moment_mu_B": 0, "atoms": [{"atom": "H248", "bonds_angstrom": {"As67": 1.512}, "iao_charge": 0.02}, {"atom": "H249", "bonds_angstrom": {"As66": 1.51}, "iao_charge": 0.01}, {"atom": "As84", "bonds_angstrom": {"As81": 2.519, "Ga92": 2.568, "In95": 2.68}, "bond_angles_degrees": [95.8, 102.1, 114.4], "iao_charge": -0.2, "iao_charge_in_the_clean_stack": -0.17}, {"atom": "As67", "bonds_angstrom": {"H248": 1.512, "Ga60": 2.456, "In59": 2.607, "In75": 2.621}, "bond_angles_degrees": [102.0, 103.2, 107.3, 109.5, 115.6, 117.6], "iao_charge": -0.07, "iao_charge_in_the_clean_stack": -0.17}, {"atom": "As66", "bonds_angstrom": {"H249": 1.51, "Ga58": 2.473, "In63": 2.614, "In77": 2.642}, "bond_angles_degrees": [103.9, 104.5, 104.5, 111.1, 113.5, 117.8], "iao_charge": -0.07, "iao_charge_in_the_clean_stack": -0.17}, {"atom": "As81", "bonds_angstrom": {"As84": 2.519, "Ga90": 2.576, "In91": 2.655, "In73": 2.761}, "bond_angles_degrees": [98.5, 99.3, 100.4, 108.9, 124.6, 127.4], "iao_charge": -0.09, "iao_charge_in_the_clean_stack": -0.18}, {"atom": "In79", "bonds_angstrom": {"As71": 2.573, "As87": 2.578, "As68": 2.588}, "bond_angles_degrees": [114.9, 117.9, 120.3], "iao_charge": 0.4, "iao_charge_in_the_clean_stack": 0.25}], "distances_across_the_defect_angstrom": {"As84–As81": 2.52, "As84–As67": 3.96, "As84–As66": 4.07, "As67–As66": 4.56, "As66–As81": 4.7, "As67–As81": 4.84}, "new_bonds_angstrom": {"As66–H249": 1.51, "As67–H248": 1.51, "As81–As84": 2.52}, "broken_bonds_angstrom": {"In79–As84": 4.48}, "largest_move_of_a_host_atom_angstrom": {"within 5 Å": 1.19, "beyond": 0.27}, "included_correction_for_periodic_images_eV": 0.06}, {"charge": "0", "net_spin_moment_mu_B": 1, "atoms": [{"atom": "H248", "bonds_angstrom": {"As66": 1.509}, "iao_charge": 0.02}, {"atom": "H249", "bonds_angstrom": {"As81": 1.521}, "iao_charge": 0.02}, {"atom": "As84", "bonds_angstrom": {"Ga92": 2.471, "In95": 2.663, "In79": 2.665}, "bond_angles_degrees": [94.3, 96.1, 99.1], "iao_charge": -0.26, "iao_charge_in_the_clean_stack": -0.17}, {"atom": "As67", "bonds_angstrom": {"Ga60": 2.465, "In75": 2.615, "In59": 2.621}, "bond_angles_degrees": [104.7, 109.3, 112.9], "iao_charge": -0.13, "iao_charge_in_the_clean_stack": -0.17}, {"atom": "As66", "bonds_angstrom": {"H248": 1.509, "Ga58": 2.475, "In63": 2.622, "In77": 2.648}, "bond_angles_degrees": [103.6, 103.8, 105.9, 109.6, 114.2, 118.2], "iao_charge": -0.07, "iao_charge_in_the_clean_stack": -0.17}, {"atom": "As81", "bonds_angstrom": {"H249": 1.521, "Ga90": 2.531, "In73": 2.637, "In91": 2.663}, "bond_angles_degrees": [98.7, 101.0, 106.5, 108.3, 109.6, 129.7], "iao_charge": -0.1, "iao_charge_in_the_clean_stack": -0.18}], "distances_across_the_defect_angstrom": {"As84–As67": 3.52, "As84–As81": 4.07, "As84–As66": 4.16, "As67–As66": 4.31, "As67–As81": 4.78, "As66–As81": 4.82}, "new_bonds_angstrom": {"As66–H248": 1.51, "As81–H249": 1.52}, "largest_move_of_a_host_atom_angstrom": {"within 5 Å": 0.46, "beyond": 0.18}, "hirshfeld_spins": {"As67": 0.47, "As84": 0.11}, "hyperfine_couplings_MHz": [{"atom": "As67", "isotope": "As-75", "isotropic": 314.3, "principal_values": [153.5, 155.3, 634.2]}, {"atom": "As84", "isotope": "As-75", "isotropic": 337.4, "principal_values": [302.2, 306.1, 403.8]}, {"atom": "In95", "isotope": "In-115", "isotropic": 133.3, "principal_values": [113.5, 114.6, 171.9]}, {"atom": "As56", "isotope": "As-75", "isotropic": 20.2, "principal_values": [1.0, 1.9, 57.7]}], "localised_orbitals": [{"eV": 0.32, "spin": "down", "filling": 0.0, "share_on_the_near_atoms": 0.64, "largest_shares": {"As67": 0.37, "As84": 0.09}}], "included_correction_for_periodic_images_eV": 0.0}, {"charge": "−1", "net_spin_moment_mu_B": 0, "atoms": [{"atom": "H248", "bonds_angstrom": {"As67": 1.508}, "iao_charge": 0.04}, {"atom": "H249", "bonds_angstrom": {"As81": 1.522}, "iao_charge": 0.03}, {"atom": "As84", "bonds_angstrom": {"Ga92": 2.457, "In95": 2.617, "In79": 2.665}, "bond_angles_degrees": [94.3, 96.3, 100.6], "iao_charge": -0.28, "iao_charge_in_the_clean_stack": -0.17}, {"atom": "As67", "bonds_angstrom": {"H248": 1.508, "Ga60": 2.468, "In59": 2.608, "In75": 2.624}, "bond_angles_degrees": [102.3, 104.3, 104.4, 111.0, 115.9, 116.9], "iao_charge": -0.07, "iao_charge_in_the_clean_stack": -0.17}, {"atom": "As66", "bonds_angstrom": {"Ga58": 2.438, "In63": 2.592, "In77": 2.605}, "bond_angles_degrees": [98.1, 102.2, 105.4], "iao_charge": -0.29, "iao_charge_in_the_clean_stack": -0.17}, {"atom": "As81", "bonds_angstrom": {"H249": 1.522, "Ga90": 2.538, "In73": 2.643, "In91": 2.662}, "bond_angles_degrees": [99.1, 100.8, 106.0, 108.5, 109.2, 130.0], "iao_charge": -0.1, "iao_charge_in_the_clean_stack": -0.18}], "distances_across_the_defect_angstrom": {"As84–As66": 3.75, "As84–As67": 3.96, "As84–As81": 4.02, "As67–As66": 4.11, "As66–As81": 4.36, "As67–As81": 5.01}, "new_bonds_angstrom": {"As67–H248": 1.51, "As81–H249": 1.52}, "largest_move_of_a_host_atom_angstrom": {"within 5 Å": 0.46, "beyond": 0.19}, "included_correction_for_periodic_images_eV": 0.03, "near_atoms_angstrom": {"H249": [-0.56, -0.26, 1.13], "H248": [-0.57, 1.37, -1.0], "As66": [1.25, -0.82, -1.49], "As84": [1.05, 1.81, 1.17], "As81": [-1.54, -1.19, 1.84], "As67": [-1.5, 2.22, -1.83], "In77": [2.96, -2.28, -0.18], "In73": [-2.89, -2.43, -0.06], "Ga58": [0.18, -2.34, -3.07], "In95": [2.67, 0.59, 2.83], "Ga90": [0.07, -2.83, 2.92], "In63": [2.92, 0.45, -3.0], "In59": [-2.95, 0.49, -3.14], "As82": [1.41, -3.93, 1.16], "As65": [-1.31, -3.78, -1.67], "In91": [-3.12, 0.63, 2.96], "In79": [2.91, 3.34, 0.02], "Ga92": [0.2, 3.61, 2.61], "In75": [-2.95, 3.52, -0.08], "Ga60": [0.08, 3.54, -3.19], "As49": [-1.28, -0.94, -4.57], "As98": [1.83, -1.67, 4.16]}}], "hydrogen's_vibrations_in_r²SCAN": {"charge": "−1", "stretches_with_only_that_bond's_atoms_moving_per_cm": [{"bond": "As81–H249", "length_angstrom": 1.521, "with_H": {"harmonic": 2066, "anharmonic_fundamental": 1943}, "with_D": {"harmonic": 1471, "anharmonic_fundamental": 1409}}], "harmonic_modes_of_its_H_with_all_other_atoms_held_per_cm": [478, 515, 586, 597, 2054, 2157], "their_zero_point_energy_eV": {"H": 0.396, "D": 0.28}}, "higher_forms_with_the_passivant": {"charge +1": {"HSE06": [{"eV_higher": 0.19, "net_spin_moment_mu_B": 0, "new_bonds_angstrom": {"As66–H248": 1.51, "As67–As84": 2.72, "As81–H249": 1.52}, "broken_bonds_angstrom": {"Al184–O214": 2.51}}], "r²SCAN": [{"eV_higher": 0.08, "net_spin_moment_mu_B": 0, "new_bonds_angstrom": {"As66–H248": 1.51, "As81–H249": 1.52}, "broken_bonds_angstrom": {"Al184–O214": 2.52}}, {"eV_higher": 0.16, "net_spin_moment_mu_B": 0, "new_bonds_angstrom": {"As81–H249": 1.51, "As84–H248": 1.51}}, {"eV_higher": 0.28, "net_spin_moment_mu_B": 0, "new_bonds_angstrom": {"As66–H249": 1.5, "As81–As84": 2.52, "As84–H248": 1.52}, "broken_bonds_angstrom": {"In79–As84": 4.7}}, {"eV_higher": 0.41, "net_spin_moment_mu_B": 0, "new_bonds_angstrom": {"As66–H249": 1.5, "As67–As84": 2.73, "As84–H248": 1.52, "Ga92–As97": 2.52}, "broken_bonds_angstrom": {"As84–Ga92": 4.26, "Al184–O214": 2.61}}]}, "charge 0": {"r²SCAN": [{"eV_higher": 0.09, "net_spin_moment_mu_B": 1, "new_bonds_angstrom": {"As67–H248": 1.51, "As81–H249": 1.52}}, {"eV_higher": 0.12, "net_spin_moment_mu_B": 1, "new_bonds_angstrom": {"As81–H249": 1.51, "As84–H248": 1.51}}, {"eV_higher": 0.21, "net_spin_moment_mu_B": 1, "new_bonds_angstrom": {"As66–H249": 1.51, "As84–H248": 1.51}}, {"eV_higher": 0.3, "net_spin_moment_mu_B": 1, "new_bonds_angstrom": {"As66–H249": 1.51, "As84–H248": 1.52}}, {"eV_higher": 0.38, "net_spin_moment_mu_B": 1, "new_bonds_angstrom": {"As66–H249": 1.51, "As84–H248": 1.52, "Ga92–As97": 2.54}, "broken_bonds_angstrom": {"As84–Ga92": 4.21}}]}, "charge −1": {"r²SCAN": [{"eV_higher": 0.04, "net_spin_moment_mu_B": 0, "new_bonds_angstrom": {"As66–H248": 1.51, "As81–H249": 1.52}}, {"eV_higher": 0.12, "net_spin_moment_mu_B": 0, "new_bonds_angstrom": {"As66–H249": 1.51, "As84–H248": 1.52}}, {"eV_higher": 0.46, "net_spin_moment_mu_B": 0, "new_bonds_angstrom": {"As66–H249": 1.51, "As84–H248": 1.53, "Ga92–As97": 2.56}, "broken_bonds_angstrom": {"As84–Ga92": 4.19}}]}}, "charges_tried_and_not_held_with_the_passivant": {"r²SCAN": {"+3": "the charge or a change of bonds went elsewhere in the stack", "+2": "the charge or a change of bonds went elsewhere in the stack"}}, "run_times": ["r²SCAN relaxation in our DFT code, 79 runs (246 to 248 atoms): 112 to 2,847 s each on 16 vCPUs (AMD EPYC, AMD EPYC 9755, Intel Xeon, Intel Xeon 6975P-C, Intel Xeon Platinum 8375C).", "search of the defect's forms with the learned potential PET-MAD, 6 runs (246 to 248 atoms): 206 to 536 s each on 16 vCPUs (AMD EPYC, Intel Xeon).", "r²SCAN single point with a search for lower states in our DFT code, 6 runs (246 to 248 atoms): 107 to 740 s each on 32 vCPUs (AMD EPYC, Intel Xeon).", "r²SCAN rough single points on the proposed forms in our DFT code, 23 runs (246 to 248 atoms): 114 to 475 s each on 16 vCPUs (AMD EPYC, AMD EPYC 9755, Intel Xeon).", "r²SCAN relaxation in our DFT code, 57 runs (246 to 248 atoms): 13 to 43 s each on one H100.", "relaxations with a learned potential, and not DFT, 23 runs (246 to 248 atoms): 3 to 14 s each on one shared H100.", "r²SCAN single point with a search for lower states in our DFT code, 9 runs (246 to 248 atoms): 15 to 21 s each on one H100.", "HSE06 relaxation in our DFT code, 8 runs (246 to 248 atoms): 231 to 944 s each on 32 vCPUs (AMD EPYC, Intel Xeon).", "HSE06 single point with a search for lower states in our DFT code, 4 runs (247 to 248 atoms): 51 to 55 s each on one H200.", "HSE06 relaxation in our DFT code, 11 runs (246 to 248 atoms): 20 to 48 s each on one H100.", "HSE06 single point with a search for lower states in our DFT code, 10 runs (246 to 248 atoms): 54 to 72 s each on one H100.", "HISS single point with a search for lower states in our DFT code, 10 runs (246 to 248 atoms): 67 to 86 s each on one H100.", "HISS single point with a search for lower states in our DFT code (247 atoms): 81 s on one H200.", "TASK single point with a search for lower states in our DFT code, 10 runs (246 to 248 atoms): 15 to 29 s each on one H100.", "TASK single point with a search for lower states in our DFT code (247 atoms): 102 s on 32 vCPUs (AMD EPYC).", "r²SCAN displacements of hydrogen in our DFT code (248 atoms): 1,406 s on 16 vCPUs (AMD EPYC 9755)."]}